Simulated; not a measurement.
{"material": "amorphous Si₆₅P₁₅Ca₁₀Y₁₀ oxide", "family": "silicate glasses and oxynitrides", "design": {"base": "Si", "second": "Y", "second_percent": 10, "third": "Ca", "third_percent": 10, "fourth": "P", "fourth_percent": 15, "nitrogen": 0}, "nominal_atomic_percent": {"Ca": 3.42, "O": 65.81, "P": 5.13, "Si": 22.22, "Y": 3.42}, "method": "One cell of this glass, which learned potentials quenched from the melt and DFT then relaxed. One cell's values scatter about the glass's. Springs kept the hot anions from pairing. So fast a quench leaves more disorder than a real glass has, and the composition may really crystallise or unmix. VASP then calculated the cells in r²SCAN+rVV10 at one k-point, without spin. A cell counts as relaxed if no force is over 0.15 eV/Å. A learned potential proposes how the ions follow a strain or a field, and directions in which it slides are pinned. That can leave one cell's modulus a fifth too high. The moduli are Voigt's averages, an upper bound. Neighbours are counted within 1.32 times the cation's usual distance to its three nearest anions, and their means are over the cations. The mean bond length averages each kind of bond's median. The formation energy is from the elements' crystals and molecules, whose runs had their own cutoff and k-meshes, with no correction. The electrons' responses are plain r²SCAN's. The spectrum is of independent electrons on a finer mesh, with the empty bands raised by HSE06's shift. Tauc's line is fitted where α is 30,000 to 200,000 per cm, and no gap is given where it ends well below the cells' lowest transitions. The index is at 633 nm, from ε∞ in a finite field, with that spectrum's dispersion.", "check_against_measurements": {"summary": "Against measurements on dense films and bulk glasses of oxides and oxynitrides, this method's mean error, and its root-mean-square error in a change, were: density 1% low and 5% (45 cases); Young's modulus 18% low and 21% (29 cases); index 1% high and 3% (34 cases); dielectric constant κ 3% low and 37% (76 cases); Tauc gap 13% low and 23% (31 cases, and 1 with no value). Over amorphous materials of all sorts, they were 1% high and 2% for 50 bond lengths, and 1% high and 13% for 53 coordination numbers. No formation energy or thermal conductivity was compared.", "properties": {"density": {"bar": "met", "least_change_taken_as_resolved": "12%"}, "Young's modulus": {"bar": "missed, with an error in a change of 21% (23% among films), against a bar of 11% and 64% for predicting no change", "least_change_taken_as_resolved": "26%"}, "refractive index": {"bar": "missed, with an error in a change of 4.1% among films, against a bar of 3.5% and 19% for predicting no change", "least_change_taken_as_resolved": "7%"}, "dielectric constant κ": {"bar": "missed, with an error in a change of 37% (45% among films), against a bar of 15% and 90% for predicting no change", "least_change_taken_as_resolved": "45%"}, "Tauc gap": {"bar": "missed, with an error in a change of 23%, against a bar of 9% and 39% for predicting no change", "least_change_taken_as_resolved": "26%"}, "mean bond length": {"bar": "missed, with an error in a change of 2.7% among films, against a bar of 2% and 22% for predicting no change", "least_change_taken_as_resolved": "4%"}, "mean coordination number": {"bar": "missed, with an error in a change of 13% (15% among films), against a bar of 10% and 69% for predicting no change", "least_change_taken_as_resolved": "17%"}}}, "atoms_in_the_cell": {"Ca": 3, "O": 64, "P": 5, "Si": 22, "Y": 3}, "density_g_per_cm3": 2.599, "youngs_modulus_gpa": 57.831, "mean_coordination": 4.303, "mean_bond_length_angstrom": 1.767, "formation_energy_ev_per_atom": -2.996, "bulk_modulus_gpa": 24.262, "shear_modulus_gpa": 26.222, "failures": [], "structure_from_the_learned_potential": {"cubic_cell_side_angstrom": 11.219, "positions_angstrom": {"Ca": [[9.331, 3.441, 4.159], [7.127, 6.658, 9.958], [1.196, 3.226, 5.364]], "O": [[2.83, 7.304, 7.545], [7.141, 11.133, 6.98], [6.948, 8.635, 7.718], [10.169, 7.435, 0.629], [0.356, 10.416, 9.264], [1.63, 0.146, 1.853], [9.394, 0.816, 7.895], [8.058, 5.594, 4.183], [7.37, 2.419, 7.888], [3.461, 6.2, 9.79], [8.031, 6.153, 0.763], [8.945, 10.265, 10.993], [10.488, 10.201, 2.371], [3.556, 1.228, 3.245], [7.923, 9.911, 3.144], [7.726, 1.122, 0.665], [11.069, 8.446, 5.266], [4.803, 10.061, 7.395], [2.574, 11.207, 8.055], [5.373, 6.353, 0.263], [5.298, 10.302, 3.101], [3.021, 7.179, 0.804], [7.854, 3.439, 2.246], [9.917, 5.272, 10.602], [3.701, 5.316, 5.999], [5.355, 3.445, 6.157], [7.391, 0.425, 9.556], [8.294, 4.304, 6.339], [10.032, 5.285, 1.916], [1.552, 9.256, 3.464], [0.582, 1.657, 8.053], [6.32, 7.783, 3.043], [3.948, 9.612, 0.678], [9.449, 9.325, 7.051], [0.425, 7.027, 3.044], [9.766, 3.405, 8.288], [2.06, 7.073, 5.083], [1.42, 4.051, 10.508], [0.846, 7.014, 9.367], [10.37, 2.421, 5.921], [0.477, 10.654, 6.63], [1.298, 5.192, 7.024], [6.318, 1.504, 2.959], [2.728, 8.684, 9.87], [9.782, 10.725, 4.841], [8.507, 6.923, 6.511], [3.111, 2.392, 5.979], [8.932, 1.138, 2.972], [4.82, 0.766, 1.106], [4.702, 1.513, 7.689], [3.575, 4.729, 0.621], [5.135, 4.781, 3.975], [2.402, 2.499, 1.231], [6.132, 5.791, 6.055], [1.366, 4.868, 1.872], [7.516, 4.941, 8.798], [11.168, 4.698, 4.179], [8.981, 7.752, 9.057], [1.223, 9.122, 0.813], [5.218, 1.036, 5.289], [6.458, 10.221, 0.08], [6.369, 9.28, 5.25], [4.523, 11.188, 9.798], [1.032, 2.132, 3.504]], "P": [[5.056, 4.822, 5.467], [4.528, 1.994, 6.167], [3.908, 6.112, 0.07], [9.564, 6.051, 0.633], [7.715, 11.095, 10.965]], "Si": [[2.368, 6.213, 6.419], [2.394, 7.312, 9.082], [10.518, 9.811, 5.942], [6.46, 9.268, 3.603], [10.345, 2.052, 7.444], [0.984, 7.936, 4.24], [8.158, 3.837, 7.914], [2.704, 8.718, 0.27], [4.882, 10.786, 0.082], [9.271, 10.78, 3.315], [0.874, 10.02, 2.197], [2.114, 1.552, 2.541], [6.263, 9.794, 6.758], [2.064, 3.967, 0.732], [0.974, 0.033, 8.073], [4.141, 0.064, 8.232], [4.97, 0.639, 2.767], [7.8, 0.886, 8.042], [8.504, 8.138, 7.576], [7.778, 5.728, 5.734], [0.192, 5.442, 2.817], [7.665, 1.872, 2.176]], "Y": [[0.196, 4.888, 9.065], [10.558, 8.825, 10.218], [6.698, 5.715, 2.516]]}}, "structure_relaxed_by_dft": {"cubic_cell_side_angstrom": 11.175, "positions_angstrom": {"Ca": [[9.322, 3.416, 4.097], [7.044, 6.689, 9.895], [1.195, 3.213, 5.348]], "O": [[2.874, 7.258, 7.49], [7.11, 11.08, 6.947], [6.939, 8.583, 7.73], [10.162, 7.361, 0.585], [0.369, 10.417, 9.277], [1.598, 0.166, 1.814], [9.354, 0.823, 7.869], [8.042, 5.544, 4.124], [7.319, 2.417, 7.886], [3.489, 6.188, 9.754], [8.006, 6.113, 0.694], [8.885, 10.171, 10.942], [10.43, 10.148, 2.379], [3.497, 1.215, 3.275], [7.868, 9.874, 3.153], [7.691, 1.074, 0.671], [11.075, 8.444, 5.285], [4.789, 10.0, 7.429], [2.572, 0.035, 8.04], [5.355, 6.38, 0.288], [5.245, 10.238, 3.13], [2.987, 7.163, 0.793], [7.799, 3.423, 2.186], [9.917, 5.16, 10.575], [3.688, 5.25, 5.922], [5.349, 3.396, 6.063], [7.352, 0.394, 9.521], [8.25, 4.284, 6.305], [9.967, 5.26, 1.919], [1.568, 9.24, 3.432], [0.571, 1.705, 8.051], [6.29, 7.726, 3.03], [3.901, 9.599, 0.693], [9.446, 9.286, 7.079], [0.381, 7.035, 3.041], [9.702, 3.416, 8.251], [2.084, 7.045, 5.03], [1.47, 4.047, 10.452], [0.865, 6.979, 9.304], [10.324, 2.419, 5.888], [0.48, 10.664, 6.635], [1.303, 5.17, 6.977], [6.306, 1.486, 2.999], [2.74, 8.663, 9.807], [9.725, 10.687, 4.854], [8.477, 6.917, 6.422], [3.099, 2.362, 5.951], [8.899, 1.137, 2.964], [4.803, 0.782, 1.173], [4.723, 1.5, 7.629], [3.589, 4.733, 0.645], [5.117, 4.737, 3.897], [2.405, 2.52, 1.267], [6.102, 5.753, 5.98], [1.356, 4.897, 1.851], [7.445, 4.965, 8.742], [11.141, 4.696, 4.173], [8.977, 7.638, 9.011], [1.187, 9.088, 0.789], [5.166, 0.978, 5.232], [6.402, 10.162, 0.091], [6.335, 9.193, 5.259], [4.5, 0.04, 9.801], [0.964, 2.116, 3.494]], "P": [[5.041, 4.776, 5.386], [4.512, 1.961, 6.116], [3.9, 6.11, 0.085], [9.536, 5.989, 0.602], [7.667, 11.013, 10.923]], "Si": [[2.385, 6.177, 6.362], [2.415, 7.281, 9.024], [10.491, 9.798, 5.954], [6.419, 9.205, 3.609], [10.29, 2.067, 7.415], [0.997, 7.929, 4.222], [8.097, 3.841, 7.886], [2.673, 8.702, 0.254], [4.841, 10.779, 0.127], [9.221, 10.734, 3.325], [0.856, 9.989, 2.173], [2.072, 1.552, 2.543], [6.237, 9.73, 6.759], [2.074, 3.977, 0.739], [0.976, 0.082, 8.081], [4.135, 0.081, 8.229], [4.937, 0.637, 2.852], [7.758, 0.883, 8.015], [8.494, 8.077, 7.546], [7.752, 5.7, 5.671], [0.178, 5.448, 2.806], [7.622, 1.851, 2.164]], "Y": [[0.216, 4.844, 9.015], [10.525, 8.777, 10.152], [6.686, 5.676, 2.452]]}}, "run_times": ["melt and quench on the learned potential PET-MAD-S 1.6 (with VASP's single points, to correct its pressure), 6 runs (97 to 103 atoms): 5,949 to 8,069 s each on 4 vCPUs (AMD EPYC).", "r²SCAN+rVV10 relaxation in VASP, 6 runs (97 to 103 atoms): 403 to 2,114 s each on 16 vCPUs (AMD EPYC).", "r²SCAN response to a field in VASP, 4 runs (97 to 103 atoms): 1,231 to 2,361 s each on 16 vCPUs (AMD EPYC).", "r²SCAN+rVV10 force constants in VASP, 4 runs (97 to 103 atoms): 537 to 1,194 s each on 16 vCPUs (AMD EPYC, Intel Xeon).", "r²SCAN+rVV10 elastic constants in VASP, 6 runs (97 to 103 atoms): 746 to 1,258 s each on 16 vCPUs (AMD EPYC, Intel Xeon).", "HSE06 levels in VASP, 4 runs (97 to 103 atoms): 169 to 257 s each on 16 vCPUs (AMD EPYC, Intel Xeon).", "r²SCAN optical spectrum in VASP, 4 runs (97 to 103 atoms): 485 to 835 s each on 16 vCPUs (AMD EPYC).", "r²SCAN response to a field in VASP (again, by damped steps, as the Born charges had missed their sum rule), 2 runs (97 to 102 atoms): 2,901 to 3,381 s each on 16 vCPUs (AMD EPYC)."]}